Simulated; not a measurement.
{"formula": "Ta2C", "space_group": "Pnma", "property": "optical response and colour of a metal", "method": {"name": "r²SCAN", "program": "dft", "known_error": "In our tests on 21 metals, its reflectance near 633 nm missed the measured one by 4 percentage points in the median, but by 19 to 28 in copper, TiN and AuAl₂, and in an earlier test by 38 in VN."}, "notes": ["The spectrum is that of independent particles, without local fields or spin–orbit coupling. The free electrons' damping isn't calculated, but taken as 0.1 eV. The transitions between bands are smeared by 0.1 eV, and their lifetimes, which would smooth peaks and dips, are left out.", "A reflectance is a flat surface's at normal incidence, and the colour is that of its mirror reflection in daylight. They and ε are means over polarisations. The film is free-standing and has that mean ε, and the sunlight is AM1.5G. The sphere is far smaller than the wavelength, and a value for a range is a mean over photon energy.", "The lowest plasmon is taken as the first energy at which ε₁ rises through zero with an ε₂ under 2, or under 5 if that zero is sharp. The strongest peak of energy loss can lie far higher. Over 8 eV ε₁ often grazes zero, so the plasmon can be many eV wide, and another zero could have counted. Its energy hasn't been tested against measurement."], "structure": {"cell": {"a": 10.912, "b": 3.072, "c": 4.934}, "sites": [["Ta", "4c", 0.0456, 0.25, 0.2501], ["Ta", "4c", 0.2043, 0.25, 0.7357], ["C", "4c", 0.3772, 0.25, 0.4908]], "relaxed_in": "r²SCAN", "starting_structure": "a calculated one from the Alexandria database"}, "values": {"unscreened_plasma_energy_of_free_electrons_eV": 2.78, "least_unscreened_plasma_energy_over_polarisations_eV": 2.49, "polarisation_of_plasmon_and_onset": "along c", "lowest_plasmon_eV": 21.88, "interband_onset_eV": null, "reflectance_percent": {"450 nm": 48, "550 nm": 51, "633 nm": 53, "650 nm": 53}, "permittivity_at_633_nm": {"ε1": 5.6, "ε2": 23}, "interband_ε2": {"0.5 eV": 44, "0.75 eV": 38, "1 eV": 33, "1.25 eV": 31, "1.5 eV": 27, "2 eV": 23, "3 eV": 16, "5 eV": 11}, "colour_CIELAB": {"L*": 77, "a*": 1, "b*": 3, "C*": 3}, "sunlight_absorbed_by_an_opaque_piece_percent": 46, "daylight_through_a_10_nm_film_percent": 22, "width_of_hyperbolic_range_eV": 0.0, "absorption_of_a_small_sphere_in_water_um2_per_um3": {"400 to 700 nm": 12, "700 to 1350 nm": 4.2}, "mean_interband_ε2_from_800_to_2500_nm": 34}, "ground_state": {"method": "r²SCAN", "program": "dft", "energy_above_hull_meV_per_atom": 10, "magnetic_order": "none"}, "notes_on_the_results": {"notes": ["The free electrons' plasma energy is 2.78 eV (2.6 along a, 2.5 along b and 3.2 along c). The plasmon is given for light polarised along c, where the crystal conducts best. That polarisation's ε₁ first rises through zero at 0.56 eV, but with an ε₂ of 43 that is too damped to count as a plasmon. The lowest zero that is sharp, or has little loss, is the plasmon at 21.88 eV.", "For light polarised along c, the ε₂ of the transitions between bands is already over 1 at 0.3 eV, the lowest energy that is looked at, so no onset is given. A clear window, in which it stays under 1 just above the plasmon, is looked for only where the plasmon lies under 5 eV.", "At 633 nm, depending on the polarisation, it reflects 53% along a, 54% along b and 51% along c, a contrast of 4 points by the unrounded values.", "The absorption of a small sphere of it in water has no strong, clear peak between 0.5 and 5 eV, but rises to 40 μm² per μm³ by 5 eV. The sphere's plasmon needs ε₁ near −3.5 and a small ε₂.", "From 5.29 eV to 6.38 eV, ε₁ is negative for one polarisation and positive for another, and that is the widest of several such stretches. But to count as hyperbolic it has to be larger in size than ε₂ in both, and no such range is 0.05 eV wide. Within that stretch it comes nearest at 6.08 eV, where ε is −0.37 + 13i along a, −1.2 + 9.4i along b and 1.5 + 11i along c.", "The remaining notes are on the crystal's structure and ground state.", "The crystal lies 10 meV per atom above another structure of this formula, a measured one (COD 8101059) in space group P-3m1."]}, "run_times": {"this_property": ["r²SCAN single point with independent-particle optics (12 atoms, 360 k-points, 92 empty bands): 62 min on 4 vCPUs (Intel Xeon)."]}}